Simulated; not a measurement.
{"formula": "Cu2ZnO4", "space_group": "P3m1", "property": "relaxed structure and formation energy", "method": {"name": "r²SCAN", "program": "dft", "known_error": "On oxides and halides in our tests, it missed measured formation enthalpies by 0.07 eV per atom and volumes by 1% on average. Its competing phases and elements may have used any of our builds. Put on one zero, their energies agreed within 0.13 meV per atom in nine of ten, but about one magnetic run in fifty ended in another state."}, "notes": ["A learned potential took the relaxation's first steps, and DFT finished it. No distortion of lower symmetry was looked for, except any that an order of spins or orbitals brings, so the crystal may be unstable against one.", "The hull is built from a list of measured and predicted phases of these elements, in the same method. Most of those were relaxed by a learned potential and then loosely by DFT, which in a few left the potential's cell as it was.", "In our tests the cohesive energies of 22 transition metals missed by 0.4 eV per atom on average, and a compound carries its elements' errors in proportion.", "The states at the Fermi level are averaged over about 0.1 eV.", "A label such as Cu1 counts that element's sites, in the structure's order.", "The formation energy is relative to fcc Cu, hcp Zn and O₂ molecules.", "Without a U, r²SCAN can turn an insulating oxide or halide with moments into a metal.", "r²SCAN can give a metal moments that are too large, or that the real one lacks, and can choose the wrong order."], "caution": "Some of these results are doubtful; see the notes after them.", "structure": {"cell": {"a": 5.836, "c": 14.409}, "sites": [["Cu", "1a", 0, 0, 0], ["Cu", "1a", 0, 0, 0.3759], ["Cu", "1b", "1/3", "2/3", 0.6665], ["Cu", "3d", 0.1666, 0.8334, 0.2105], ["Cu", "3d", 0.5006, 0.4994, 0.876], ["Cu", "3d", 0.8341, 0.1659, 0.5416], ["Zn", "1a", 0, 0, 0.7531], ["Zn", "1b", "1/3", "2/3", 0.0448], ["Zn", "1b", "1/3", "2/3", 0.4181], ["Zn", "1c", "2/3", "1/3", 0.0876], ["Zn", "1c", "2/3", "1/3", 0.3343], ["Zn", "1c", "2/3", "1/3", 0.7098], ["O", "1a", 0, 0, 0.1358], ["O", "1a", 0, 0, 0.6153], ["O", "1b", "1/3", "2/3", 0.2829], ["O", "1b", "1/3", "2/3", 0.8026], ["O", "1c", "2/3", "1/3", 0.4704], ["O", "1c", "2/3", "1/3", 0.95], ["O", "3d", 0.1519, 0.8481, 0.4623], ["O", "3d", 0.1774, 0.8226, 0.954], ["O", "3d", 0.4878, 0.5122, 0.1343], ["O", "3d", 0.5102, 0.4898, 0.6199], ["O", "3d", 0.821, 0.179, 0.7996], ["O", "3d", 0.8486, 0.1514, 0.2896]], "relaxed_in": "r²SCAN", "before_relaxation": {"source": "a calculated one from the Materials Project", "space_group": "P3m1", "cell": {"a": 5.92, "c": 14.473}, "sites": [["Cu", "1a", 0, 0, 0], ["Cu", "1a", 0, 0, 0.3776], ["Cu", "1b", "1/3", "2/3", 0.6682], ["Cu", "3d", 0.1665, 0.8335, 0.2109], ["Cu", "3d", 0.5002, 0.4998, 0.878], ["Cu", "3d", 0.8336, 0.1664, 0.5445], ["Zn", "1a", 0, 0, 0.7575], ["Zn", "1b", "1/3", "2/3", 0.0446], ["Zn", "1b", "1/3", "2/3", 0.4216], ["Zn", "1c", "2/3", "1/3", 0.09], ["Zn", "1c", "2/3", "1/3", 0.3342], ["Zn", "1c", "2/3", "1/3", 0.7103], ["O", "1a", 0, 0, 0.1317], ["O", "1a", 0, 0, 0.6191], ["O", "1b", "1/3", "2/3", 0.2858], ["O", "1b", "1/3", "2/3", 0.7989], ["O", "1c", "2/3", "1/3", 0.4714], ["O", "1c", "2/3", "1/3", 0.9548], ["O", "3d", 0.1504, 0.8496, 0.4645], ["O", "3d", 0.178, 0.822, 0.9508], ["O", "3d", 0.4874, 0.5126, 0.1372], ["O", "3d", 0.5089, 0.4911, 0.6193], ["O", "3d", 0.8199, 0.1801, 0.8035], ["O", "3d", 0.85, 0.15, 0.2888]]}}, "values": {"formation_energy_eV_per_atom": -0.874, "energy_above_hull_meV_per_atom": 57, "cohesive_energy_eV_per_atom": 3.82, "band_gap_eV": 0.0, "states_at_fermi_level_per_eV_per_atom": 0.35, "unenhanced_sommerfeld_coefficient_mJ_per_K2_per_mol_of_atoms": 0.83, "density_g_per_cm3": 6.01, "volume_Å3_per_atom": 10.12, "magnetic_order": "ferrimagnetic", "kind_of_order_is_decided_in_this_method": false, "net_moment_μB_per_formula_unit": 1.33, "dimensions_of_bonding": 3, "is_polar": true, "nearest_neighbours_Å": {"Cu–O": 1.91, "Zn–O": 1.93}, "neighbours": {"Cu1 and Cu3": "4 O at 1.91 to 1.96 Å [CuO₄ tetrahedron]", "Cu2, Cu4, Cu5 and Cu6": "6 O at 1.96 to 2.00 Å [CuO₆ octahedron, angles 84 to 95°]", "Zn1, Zn3, Zn4 and Zn5": "4 O at 1.93 to 1.98 Å [ZnO₄ tetrahedron]", "Zn2 and Zn6": "6 O at 2.03 to 2.05 Å [ZnO₆ octahedron, angles 84 to 96°]", "O1 and O4": "4 Cu at 1.96 to 2.00 Å", "O2, O3, O5, O6, O7, O10 and O12": "1 Zn at 1.94 to 2.04 Å and 3 Cu at 1.91 to 1.99 Å", "O8": "3 Cu (1 at 1.91 and 2 at 1.99 Å) and 1 Zn at 2.05 Å", "O9 and O11": "2 Zn at 1.93 to 2.03 Å and 2 Cu at 1.96 Å"}, "shortest_distances_of_other_pairs_Å": {"Cu–Cu": 2.9, "Cu–Zn": 2.92, "Zn–Zn": 3.43}, "lowest_mixture_of_other_formulas": [{"formula": "Cu3O4", "space_group": "P2_1/c", "share_of_atoms": 0.667, "formation_energy_eV_per_atom": -0.668, "structure_is_by_analogy": true}, {"formula": "ZnO", "space_group": "P6_3mc", "share_of_atoms": 0.286, "formation_energy_eV_per_atom": -1.636, "structure_is_from": "the Materials Project"}, {"formula": "O2", "space_group": "C2/m", "share_of_atoms": 0.048, "formation_energy_eV_per_atom": -0.028, "structure_is_from": "the Materials Project"}], "energy_above_that_mixture_meV_per_atom": 40}, "notes_on_the_results": {"notes": ["Through its 4 to 6 O, each Cu shares edges with 0 to 6 Cu and 0 to 2 Zn, and corners with 0 to 9 Cu (Cu–O–Cu 122 to 123°) and 3 to 6 Zn. Through their 4 O, Zn1 and Zn4 each share corners with 9 Cu and 3 Zn (Zn–O–Zn 120°). Through their 6 O, Zn2 and Zn6 each share edges with 6 Cu, and corners with 3 Cu and 3 Zn (Zn–O–Zn 120°). Through their 4 O, Zn3 and Zn5 each share corners with 12 Cu.", "The crystal lies 57 meV per atom above another structure of this formula, one from the Materials Project in space group Fd-3m. That structure has a formation energy of −0.931 eV per atom and 10.1 Å³ per atom, and is listed with 14 atoms in its primitive cell. On its own mesh of k-points, that structure's gap is 0.3 eV in r²SCAN (a full calculation may find another magnetic order, and a gap that differs by about 1 eV).", "The magnetic order is undecided, since the lowest states are too close to rank with confidence."]}, "run_times": {"relaxation_and_ground_state": ["The learned potential PET-MAD, first guess at the structure, which DFT may not use (42 atoms): 11 s on 4 vCPUs (Intel Xeon).", "r²SCAN single point, 61 runs (spin-polarised): from 12 s (42 atoms, 50 k-points, light settings) to 3.8 min (84 atoms, 144 k-points) on 16 vCPUs, summing to 40 min.", "r²SCAN single point (42 atoms, 50 k-points, light settings): 53 s on 4 vCPUs (Intel Xeon).", "r²SCAN relaxation, 4 runs (spin-polarised): from 57 s (42 atoms, 144 k-points, 7 steps) to 7.0 min (84 atoms, 98 k-points, 5 steps) on 16 vCPUs, summing to 15 min.", "r²SCAN single point with band energies (42 atoms, 288 k-points, bands at 99 k-points, spin-polarised): 1.9 min on 16 vCPUs (AMD EPYC).", "Together these used 15 vCPU-hours."]}}